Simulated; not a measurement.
{"formula": "TaSi2", "space_group": "P6_422", "property": "phonon-limited electrical resistivity", "method": {"name": "Harmonic phonons and their coupling to the electrons by linear response in PBEsol, with spin–orbit coupling, and then the Boltzmann equation, whose result our own script scales to the converged plasma energy", "program": "dft", "known_error": "In our tests on 16 heavy metals it gave 0.6 to 1.3 times the measured resistivities, and typically 0.85 times."}, "notes": ["The mesh of phonons stands for a supercell 13 Å wide. The electrons' smearing of 0.4 eV, with which the phonons were calculated, can hide a weak charge-density wave.", "The resistivity that is given without an axis is the inverse of the conductivity's mean over directions, the mean free path is a mean too, and the plasma energy a root mean square.", "In our tests on 19 superconductors, which were without spin–orbit coupling, λ in PBEsol missed the value inferred from experiment by a factor of 1.4 on average.", "It's in PBEsol since the DFT code's linear response in r²SCAN doesn't take spin–orbit coupling."], "caution": "Some of these results are doubtful; see the notes after them.", "structure": {"cell": {"a": 4.779, "c": 6.555}, "sites": [["Ta", "3c", 0.5, 0, 0], ["Si", "6i", 0.1583, 0.3166, 0]], "relaxed_in": "r²SCAN", "starting_structure": "a measured one from the Crystallography Open Database"}, "values": {"resistivity_300K_microohm_cm": 33, "resistivity_by_axis_300K_microohm_cm": {"a": 41, "c": 24}, "resistivity_rise_300K_percent_per_K": 0.4, "resistivity_77K_microohm_cm": 3.7, "resistivity_of_8nm_wire_along_best_of_three_axes_300K_microohm_cm": 36, "current_weighted_mean_free_path_300K_nm": 7.7, "drude_lifetime_300K_fs": 12, "electronic_thermal_conductivity_by_wiedemann_franz_300K_W_per_m_K": 22, "plasma_energy_eV": 3.5, "plasma_energy_by_axis_eV": {"a": 3.2, "c": 4.0}, "root_mean_square_fermi_speed_1e6_m_per_s": 0.43, "states_of_both_spins_at_fermi_level_per_eV_per_atom": 0.36, "electron_phonon_coupling_lambda": 0.4, "transport_electron_phonon_coupling": 0.38, "phonon_energy_below_which_half_of_the_transport_coupling_lies_meV": 20, "phonon_energy_below_which_half_of_the_resistivity_at_77K_lies_meV": 16}, "measured": ["Measured: plasma energy 3.45 eV (optical).", "Measured: plasma energy 2.7 eV (optical).", "Measured: plasma energy 2.6 eV (optical).", "Measured: resistivity 46.1 μΩ cm (293 K).", "Measured: resistivity 40.1 μΩ cm (CrSi2 type, single crystal, in the basal plane, 298 K).", "Measured: resistivity 20.2 μΩ cm (single crystal, along c, 293 K).", "Measured: resistivity 46 μΩ cm (silicide on bulk Si)."], "ground_state": {"method": "r²SCAN", "program": "dft", "energy_above_hull_meV_per_atom": 0, "magnetic_order": "none"}, "notes_on_the_results": {"notes": ["The values aren't for the structure given, but for the one to which it relaxes again in PBEsol without spin–orbit coupling, where its volume is 0.7% smaller.", "The density of states is averaged over much less than 0.1 eV, and a mean over that range differs from it.", "In μΩ cm, the resistivity is 1207 times the transport coupling, λ_tr, over the square of the plasma energy in eV, times 0.90 for how fully 300 K excites the phonons, and times 0.97 for the rest: the current favours the states that scatter least, and the bands change within kT of the Fermi level. The rise with temperature and the value at 77 K are by Ziman's formula, which at 77 K lay 10 to 80% above the full Boltzmann equation in our tests.", "The wire is a square one along c, the best of three directions at right angles, whose walls scatter every electron diffusely. Wires in other directions may differ: in our two tests on cubic metals, they gave up to 7% more in NiAl, and about twice as much in ReO₃.", "The mean free path isn't scaled to the converged plasma energy, and its convergence with the mesh for the Fermi surface wasn't checked. With an eighth of the points on the mesh for the Fermi surface, the resistivity comes out 2% higher, and changes by up to 3% along single directions, and the wire's differs by 10%. The full mesh's density of states is within 3% of the converged one. The phonons' own mesh wasn't refined. The phonons were calculated directly at only some of the wavevectors that would double the primitive cell, so an instability there could be missed. They are only interpolated at q = (0.5, 0, 0) and q = (0.5, 0, 0.5) in the reciprocal axes of the cell that is given."]}, "run_times": {"this_property": ["PBEsol single point, 2 runs (9 atoms): 6 s (100 k-points) and 11 s (968 k-points) on 4 vCPUs (AMD EPYC).", "PBEsol relaxation (9 atoms, 384 k-points, 6 steps): 10 s on 4 vCPUs (AMD EPYC).", "PBEsol+SOC DFPT electron–phonon coupling with its ground state, Boltzmann resistivity and Eliashberg equations (9 atoms, 486 k-points, 18-point q-mesh, 9,216-point fine k- and q-mesh): 88 min on 60 vCPUs (AMD EPYC).", "Together these used 88 vCPU-hours."]}}